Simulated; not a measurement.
{"formula": "W5B21", "space_group": "P6_3/m", "property": "relaxed structure and ground state", "method": {"name": "vdW-DF-cx", "program": "VASP 6.6.1", "in_general": "The crystal is relaxed with density functional theory in VASP, a plane-wave PAW code, using vdW-DF-cx, a nonlocal van der Waals functional, with spin. DFT starts from a learned potential's guess (PET-MAD or PET-OMat) where that lies near the starting structure, and from the starting structure too where the guess goes far. A few collinear magnetic orders are tried wherever a moment survives, and the relaxation keeps the starting symmetry unless such an order lowers it. All this is at 0 K, for perfectly ordered crystals, without zero-point energy, spin–orbit coupling or a Hubbard U. VASP gives the energies, forces and stresses, and our own optimiser moves the atoms and the cell, with the stress corrected for the finite cutoff.", "caveats": ["The compound usually called WB₄ is really about WB₄.₂, with triangles of B in place of a third of the W on one site, at random. This is an ordered model of it. Stoichiometric WB₄, made under high pressure, is calculated apart."]}, "structure": {"cell": {"a": 8.991, "c": 6.34}, "sites": [["W", "2a", 0, 0, 0.25], ["W", "2c", "1/3", "2/3", 0.25], ["W", "6h", -0.0017, 0.3348, 0.25], ["B", "6h", 0.5472, 0.3359, 0.25], ["B", "12i", 0.1108, 0.2226, 0.0021], ["B", "12i", 0.1108, 0.5539, -0.0044], ["B", "12i", 0.2197, 0.4437, -0.0029]], "relaxed_in": "vdW-DF-cx", "starting_structure": "a guess, made by ordering the partly filled sites of the structure that Lech et al. measured in 2015", "before_relaxation": {"space_group": "P6_3/m", "cell": {"a": 9.008, "c": 6.336}, "sites": [["W", "2a", 0, 0, 0.25], ["W", "2c", "1/3", "2/3", 0.25], ["W", "6h", 0, 0.3333, 0.25], ["B", "6h", 0.5479, 0.3333, 0.25], ["B", "12i", 0.1106, 0.2211, 0], ["B", "12i", 0.1122, 0.5561, 0], ["B", "12i", 0.2228, 0.4455, 0]]}}, "values": {"volume_Å3_per_atom": 8.54, "density_g_per_cm3": 8.58, "formation_energy_eV_per_atom": -0.231, "band_gap_eV": 0.0, "magnetic_order": "none"}, "notes_on_the_results": {"notes": ["Relaxed W₅B₂₁: space group P6_3/m, 52 atoms in the primitive cell, 8.54 Å³ per atom, 8.58 g/cm³", "Neighbours: W1 and W2 have 12 B at 2.34 to 2.37 Å and 3 W at 3.00 to 3.02 Å. W3 has 14 B at 2.32 to 2.63 Å and 2 W at 3.00 and 3.02 Å. B1 has 6 B (2 at 1.82, 2 at 1.84 and 2 at 1.88 Å) and 2 W at 2.58 and 2.63 Å. B2 has 3 B (1 at 1.72 and 2 at 1.73 Å) and 4 W at 2.34 to 2.37 Å. B3 and B4 have 4 B at 1.71 to 1.84 Å and 3 W at 2.32 to 2.37 Å.", "Formation energy: −0.231 eV per atom, from bcc W (space group Im-3m) and α-rhombohedral B (space group R-3m).", "Magnetism: no moments survive from a start with parallel spins.", "Band gap (vdW-DF-cx): none, so it is a metal. The density of states at the Fermi level, averaged over about 0.1 eV, is 0.12 per eV per atom."]}, "run_times": {"this_calculation": ["The learned potential PET-MAD, first guess at the structure, which DFT may not use (52 atoms): 17 s on 4 vCPUs (Intel Xeon).", "VASP, vdW-DF-cx single point, 2 runs (52 atoms): 2.5 min (12 k-points, spin-polarised, light settings) and 14 min (175 k-points) on 32 vCPUs.", "The learned potential PET-OMat, finite-difference Hessian to precondition DFT's relaxation (52 atoms): 12 s on 4 vCPUs (AMD EPYC).", "VASP, vdW-DF-cx relaxation (52 atoms, 80 k-points, 5 steps): 19 min on 32 vCPUs (Intel Xeon).", "VASP, vdW-DF-cx single point with band energies (52 atoms, 150 k-points, bands at 54 k-points): 8.1 min on 32 vCPUs (Intel Xeon).", "Together these used 23 vCPU-hours."]}}